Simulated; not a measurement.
{"formula": "Sr4AgSn3", "space_group": "Pmm2", "property": "plasma frequency and Fermi velocity", "method": {"name": "r²SCAN", "program": "The DFT code and BoltzTraP2 26.3.1", "known_error": "In our tests on 28 metals, its plasma frequencies missed the measured ones by 13% in the median and were mostly too high, most of all in the magnets Fe and FeSn, at 1.7 and 2.6 times the measured."}, "notes": ["BoltzTraP2 interpolated the bands from 2262 irreducible k-points. The sums over the Fermi surface are at 300 K, without spin–orbit coupling. The plasma frequency is Drude's, unscreened. All electrons are taken to have one mean free path λ, which isn't calculated. Correlations that make electrons heavier are left out.", "These are the figures of the magnetic order that is given, and can change much with that order."], "caution": "The crystal's structure or ground state is in some doubt; see the notes after the results.", "structure": {"cell": {"a": 4.674, "b": 4.957, "c": 11.949}, "sites": [["Sr", "1a", 0, 0, 0], ["Sr", "1b", 0, 0.5, 0.4901], ["Sr", "1c", 0.5, 0, 0.7165], ["Sr", "1d", 0.5, 0.5, 0.223], ["Ag", "1a", 0, 0, 0.294], ["Sn", "1b", 0, 0.5, 0.7808], ["Sn", "1c", 0.5, 0, 0.425], ["Sn", "1d", 0.5, 0.5, 0.9347]], "relaxed_in": "r²SCAN", "starting_structure": "a calculated one from the Alexandria database"}, "values": {"plasma_frequency_eV": 2.07, "rms_fermi_velocity_1e5_m_per_s": 3.8, "resistivity_times_mean_free_path_1e-16_ohm_m2": 48.1, "lowest_plasma_frequency_eV": 0.94, "highest_plasma_frequency_eV": 2.71, "resistivity_times_mean_free_path_along_best_axis_1e-16_ohm_m2": 28.3, "resistivity_times_mean_free_path_along_worst_axis_1e-16_ohm_m2": 176, "spin_polarisation_of_current_percent": -13}, "ground_state": {"method": "r²SCAN", "program": "dft", "energy_above_hull_meV_per_atom": 62, "magnetic_order": "ferromagnetic", "kind_of_order_is_decided_in_this_method": false}, "notes_on_the_results": {"notes": ["The plasma frequency is 2.71 eV along a, 2.16 along b and 0.94 along c, with a root mean square of 2.07.", "The resistivity times λ is 28.3 × 10⁻¹⁶ Ω m² along a, 46.9 along b and 176 along c, with a harmonic mean of 48.1.", "The mean plasma frequency is 1.37 eV for the majority spin and 1.56 eV for the minority spin, which add in squares. In these sums the two spins have 0.18 and 0.22 states per eV and atom, with root-mean-square velocities of 3.74 and 3.85 × 10⁵ m/s. With one relaxation time, the current's spin polarisation is 13%, in favour of the minority spin.", "The remaining notes are on the crystal's structure and ground state.", "The magnetic order is undecided, since no order with opposed spins was tried. DFT often gives a metal weak moments that the real one lacks, so this one's may not be real."]}, "run_times": {"this_property": ["r²SCAN single point with band energies, 10 runs (8 atoms, 336 k-points, spin-polarised): from 30 s (bands at 64 k-points) to 82 s (bands at 1,131 k-points) on 16 vCPUs (AMD EPYC), summing to 9.1 min.", "BoltzTraP2, band interpolation and Boltzmann transport, 5 runs (8 atoms): from 3 s (12 bands, 64 irreducible k-points) to 27 s (12 bands, 2,262 irreducible k-points) on 4 vCPUs (Intel Xeon), summing to 47 s.", "Together these used 2.5 vCPU-hours."]}}